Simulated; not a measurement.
{"step": "CHCCHCHCC* + O* → CCCHCHCC* + OH*", "face": "Mo(111)", "about": "Part of a network of reactions for the thermal atomic layer deposition of Mo on itself. The slab was cut from the crystal at rev-vdW-DF2's lattice (a = 3.149 Å), and is 9.7 Å thick, with its lowest 50% of atoms held. In rev-vdW-DF2 its surface energy is 8% above that of the lowest face that was tried, (110). In rev-vdW-DF2's tests of this slab with Cl, CO and an adatom, a finer k-mesh than the energies' moved an energy of adsorption by up to 0.03 eV (1.5%), a wider cell (where the site was the same) by 0.010 eV (0.6%), and more held layers by 0.06 eV (3.7%), where the percentages are of those energies' mean size.", "method": "Plane-wave PAW DFT in our DFT code. rev-vdW-DF2 made the structures and vibrations, from starts that learned potentials proposed, and r²SCAN+rVV10, optB88-vdW and RPBE are single points on those structures. optB88-vdW is close kin to rev-vdW-DF2, so their agreement shows little, and RPBE has no dispersion, so it binds large fragments too weakly. A star marks what is adsorbed. Each fragment is alone in its cell on a clean face, where a film that grows is crowded and rough. Energies are electronic, with no zero-point energy unless they say so. The slab is Mo84, with its lowest 42 atoms held, in a cell of 1.20 nm² by 25 Å, with a dipole correction. Its k-mesh is 2×2 shifted for structures and 3×3 shifted for energies, which are extrapolated from a Gaussian smearing of 0.2 eV. Each energy had a search for lower electronic states. rev-vdW-DF2's also tested for a magnet, and the other methods have spin only where it found one. Wavenumbers are with the slab held still, so by the reduced mass the stretch of a bond to one of its atoms is too low, by up to about half where that atom is much the lighter. Reactants and products are each at their lowest found, and apart, from runs that aren't among those timed here. Atoms count as bonded within 1.22 times the sum of their covalent radii plus 0.1 Å, and hollows of different stacking aren't told apart.", "search": "The learned potential PET-MAD began 18 scans and 40 guesses with the bonds half made, and refined the lowest, which it also tried at 24 other places. Another learned potential climbed from 32 copies of the lowest tops. DFT tried 3 of the lowest paths, and a lower one may exist. Moves between sites and conformers are taken to be faster than the step. One calculator jumped between all these structures, which is the likely cause of any warning on its trajectory's energy.", "known_errors": ["Against 15 barriers of small molecules on Ru, Rh, Ir and NiAl, derived from measurements (three are those of functionals that match molecular beams, one of them RPBE), the mean absolute error was 0.41 eV (46% of the mean size) in rev-vdW-DF2, 0.50 (55%) in r²SCAN+rVV10, 0.35 (39%) in optB88-vdW and 0.16 (18%) in RPBE. On average rev-vdW-DF2 put the 7 from the gas 0.56 eV (77%) too low, the 5 splittings on the surface 0.29 eV (31%) too low and the 3 recombinations 0.28 eV (22%) too high. In rev-vdW-DF2, 29 differences between them of over 0.2 eV (0.87 on average) were 58% off, and 86% had the right sign. So rev-vdW-DF2 missed our pass mark (0.2 eV and 25%, with differences under 50% off and 85% right in sign). RPBE met it. Trends between faces are barely tested. No measured case had a halogen, a precursor or a large ligand, or was on Mo or a silicide.", "A random 162 steps were searched again on PET-MAD alone, about three times as hard and from another seed. In rev-vdW-DF2 its top was over 0.1 eV lower (about 14% of a typical barrier) in 24, and that much higher in 11. Only 10 of the lower ones were converged saddles that lead to the products, and those were at most 0.5 eV lower.", "As a test of the program alone, VASP made r²SCAN+rVV10 single points on the same structures for 1099 steps of smaller fragments without spin. Its barriers differed from our DFT code's by a mean 0.004 eV (0.6% of their mean size), and by at most 0.03."], "outcome": "The top is a saddle that was converged on DFT's forces, with a negative curvature along its mode. DFT relaxations from its two sides gave the structures before and after it. Those could stop at 0.05 eV/Å, so either may be a shelf and no true minimum.", "top_above_the_reactants_eV": {"rev-vdW-DF2": 1.27, "r²SCAN+rVV10": 1.28, "optB88-vdW": 1.31, "RPBE": 1.13, "range": "0.18 eV, 14% of their mean size (0.04 eV without RPBE)"}, "reaction_energy_eV": {"rev-vdW-DF2": 0.4, "r²SCAN+rVV10": 0.37, "optB88-vdW": 0.38, "RPBE": 0.15, "range": "0.25 eV, 77% of their mean size (0.03 eV without RPBE)", "signs": "agree"}, "rates": {"about": "By transition-state theory, at kT/h over the highest in free energy of the top and the two sides, with no tunnelling, diffusion or count of equivalent paths. Where two fragments meet, a constant is per site, and is to be multiplied by both coverages. The adsorbate's atoms vibrate harmonically on a rigid slab, with imaginary modes and those under 50 cm⁻¹ raised to that, which understates the entropy of what is loosely bound.", "°C": [200, 300, 400], "forward": {"rev-vdW-DF2_zero_point_change_to_the_top_eV": -0.09, "rev-vdW-DF2_prefactor_over_the_top_at_300_°C_per_s": "7.7e+12", "log10_rate_constant_per_s": {"rev-vdW-DF2": [0.3, 2.5, 4.1], "r²SCAN+rVV10": [0.2, 2.4, 4.0], "optB88-vdW": [-0.2, 2.1, 3.8], "RPBE": [1.8, 3.7, 5.1], "range": [2.0, 1.6, 1.3], "range_without_RPBE": [0.5, 0.4, 0.3]}}, "backward": {"rev-vdW-DF2_zero_point_change_to_the_top_eV": -0.1, "rev-vdW-DF2_prefactor_over_the_top_at_300_°C_per_s": "2.3e+12", "log10_rate_constant_per_s": {"rev-vdW-DF2": [4.2, 5.6, 6.6], "r²SCAN+rVV10": [3.7, 5.2, 6.3], "optB88-vdW": [3.5, 5.1, 6.2], "RPBE": [3.0, 4.6, 5.8], "range": [1.2, 1.0, 0.8], "range_without_RPBE": [0.7, 0.5, 0.4]}}}, "in_rev-vdW-DF2": {"apart": {"CHCCHCHCC*": "C to 4 Mo (×4); C to 1 Mo (×2)", "O*": "O to 4 Mo", "CCCHCHCC*": "C to 4 Mo (×4); C to 1 Mo (×2)", "OH*": "O to 2 Mo"}, "along_the_path": {"before": {"eV_against_the_top_on_the_structures_mesh": -1.05, "parting_C8–H9_Å": 1.11, "forming_H9–O10_Å": 2.65, "bonded": "C to 4 Mo (×4); C to 1 Mo (×2); O to 2 Mo"}, "top": {"eV_against_the_top_on_the_structures_mesh": 0.0, "parting_C8–H9_Å": 1.42, "forming_H9–O10_Å": 1.29, "bonded": "C to 4 Mo (×4); C to 1 Mo (×2); H to 1 Mo; O to 2 Mo"}, "after": {"eV_against_the_top_on_the_structures_mesh": -0.93, "parting_C8–H9_Å": 2.86, "forming_H9–O10_Å": 0.98, "bonded": "C to 4 Mo (×4); C to 1 Mo (×2); O to 2 Mo"}}, "at_the_top": {"bonds_to_the_slab_Å": {"C1–Mo(s)": [2.16, 2.22, 2.23, 2.25], "C2–Mo(s)": [2.27, 2.29, 2.44, 2.48], "C3–Mo(s)": [2.3], "C5–Mo(s)": [2.32], "C7–Mo(s)": [2.23, 2.3, 2.49, 2.5], "C8–Mo(s)": [2.25, 2.26, 2.26, 2.35], "H9–Mo(s)": [1.99], "O10–Mo(s)": [2.01, 2.09]}, "own_bonds_Å": {"C1–C2": 1.45, "C2–C3": 1.45, "C3–C5": 1.43, "C5–C7": 1.45, "C7–C8": 1.48}, "bader_charge_e": -3.72, "bader_charges_e": {"C1": -0.9, "C2": -0.52, "C3": -0.14, "C5": -0.14, "C7": -0.52, "C8": -0.91, "O10": -1.05}, "work_function_eV": {"clean": 4.27, "with_it": 4.29}, "d_band_centre_of_the_bonded_atoms_when_clean_eV": -0.17, "largest_move_of_a_slab_atom_Å": 0.17, "wavenumbers_cm-1": "1542i 230 241 276 290 319 325 360 365 402 427 456 494 515 532 613 698 760 820 852 943 1065 1083 1132 1172 1322 1336 1483 3035 3051", "structure_Å": "C1 0.00 0.00 0.50; C2 -0.23 -1.41 0.76; C3 -0.97 -2.02 1.85; H4 -1.35 -1.39 2.67; C5 -1.22 -3.42 1.88; H6 -1.80 -3.83 2.70; C7 -0.76 -4.28 0.80; C8 -1.13 -5.71 0.61; H9 -2.35 -5.51 1.31; O10 -3.61 -5.24 1.23; Mo(s) -0.66 -0.66 -1.52; Mo(s) 1.17 1.37 -0.69; Mo(s) -1.40 1.66 0.07; Mo(s) 1.90 -1.11 0.03; Mo(s) 0.33 -3.07 -0.72; Mo(s) -2.35 -2.50 0.07; Mo(s) -1.49 -4.97 -1.49; Mo(s) 1.05 -5.48 0.05; Mo(s) -0.57 -7.48 -0.66; Mo(s) -3.07 -6.91 0.08; Mo(s) -4.08 -4.51 -0.58"}}, "run_times": ["a search for a fragment's poses with the learned potential PET-MAD (93 atoms): 713 s on 16 vCPUs (Intel Xeon).", "a search for a step's saddles with the learned potential PET-MAD (94 atoms): 1,472 s on 16 vCPUs (AMD EPYC).", "rev-vdW-DF2 search for a saddle and its ends in our DFT code, with the learned potential PET-MAD choosing the steps, 2 runs (94 atoms): 828 to 1,021 s each on 16 vCPUs (AMD EPYC, Intel Xeon).", "rev-vdW-DF2 relaxation of a slab in our DFT code (84 atoms): 71 s on 16 vCPUs (Intel Xeon).", "rev-vdW-DF2 single point on a slab in our DFT code, with a search for lower electronic states, 3 runs (84 to 94 atoms): 55 to 929 s each on 16 vCPUs (AMD EPYC, Intel Xeon).", "r²SCAN+rVV10 single point on a slab in our DFT code, with a search for lower electronic states, 2 runs (84 to 94 atoms): 183 to 185 s each on 16 vCPUs (AMD EPYC).", "optB88-vdW single point on a slab in our DFT code, with a search for lower electronic states, 2 runs (84 to 94 atoms): 81 to 145 s each on 16 vCPUs (Intel Xeon).", "RPBE single point on a slab in our DFT code, with a search for lower electronic states, 2 runs (84 to 94 atoms): 59 to 168 s each on 16 vCPUs (AMD EPYC, Intel Xeon).", "searches for saddles and their ends with a learned potential, and not DFT (94 atoms): 18 s on one shared H100.", "rev-vdW-DF2 force constants of an adsorbate by finite differences in our DFT code, 2 runs (94 atoms): 1,135 to 2,044 s each on 16 vCPUs (Intel Xeon)."]}